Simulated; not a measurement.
{"formula": "WNBr3", "space_group": "P-1", "property": "spin–orbit splittings at the band edges", "method": {"name": "r²SCAN with spin–orbit coupling", "program": "dft", "known_error": "In our tests on 11 semiconductors with no atom heavier than tellurium, r²SCAN's split-off energies were typically 5% under the measured ones (in Carrier and Wei, arXiv:cond-mat/0403409), while its gaps are usually too narrow, and its spin splittings have had only one test against measurement (Sakano et al., arXiv:1205.3005)."}, "notes": ["The bands, and so the gap, were made self-consistent with spin–orbit coupling, with no atom moved.", "The crystal has an inversion, which with time reversal keeps every level twofold, so no band's spins are split.", "Coordinates of k are in the reciprocal axes of the conventional cell.", "The remaining notes are on the crystal's structure and ground state.", "The gap of a halide in r²SCAN+rVV10 is typically 25 to 35% too narrow, by our tests."], "values": {"r²SCAN_gap_without_the_coupling_eV": 1.56, "r²SCAN_gap_with_the_coupling_eV": 1.49, "valence_top_at": "zone-boundary point k = (0, 0.5, 0)", "conduction_bottom_at": "near k = (−0.21, 0.04, 0.17)", "valence_spin_splitting_meV": 0, "valence_spin_splitting_coefficient_α_eV_Å": 0, "conduction_spin_splitting_meV": 0, "conduction_spin_splitting_coefficient_α_eV_Å": 0}, "structure": {"cell": {"a": 8.389, "b": 8.293, "c": 9.264, "alpha": 105.95, "beta": 99.29, "gamma": 111.3}, "sites": [["W", "2i", 0.0536, 0.0143, 0.2353], ["W", "2i", 0.3458, 0.1249, 0.6228], ["N", "2i", 0.1624, 0.0554, 0.6902], ["N", "2i", 0.2197, 0.066, 0.3999], ["Br", "2i", 0.0416, 0.3214, 0.8743], ["Br", "2i", 0.0523, 0.321, 0.2976], ["Br", "2i", 0.2393, 0.0779, 0.0537], ["Br", "2i", 0.3438, 0.8067, 0.5266], ["Br", "2i", 0.3909, 0.4437, 0.6638], ["Br", "2i", 0.415, 0.7727, 0.1378]], "relaxed_in": "r²SCAN+rVV10", "starting_structure": "a guess, made by putting other elements into another crystal's structure, and relaxing or resizing it with learned potentials"}, "ground_state": {"method": "r²SCAN+rVV10", "program": "dft", "energy_above_hull_meV_per_atom": 0, "magnetic_order": "none"}, "notes_on_the_results": {"notes": ["Without the coupling, neither edge is a threefold level that lies clear of the other bands, so no split-off energy is given."]}, "run_times": {"this_property": ["r²SCAN single point, 2 runs (20 atoms): 5 s (3×3×3 k-mesh) and 8 s (80 k-points) on 16 vCPUs (AMD EPYC).", "r²SCAN single point with band energies, 3 runs (20 atoms, 3×3×3 k-mesh): from 8 s (bands at 67 k-points) to 13 s (bands at 30 k-points) on 16 vCPUs, summing to 31 s.", "r²SCAN+SOC single point with band energies (20 atoms, 3×3×3 k-mesh, with a search for the band edges over many further k-points): 47 s on 16 vCPUs (Intel Xeon).", "Together these used 24 vCPU-minutes."]}}